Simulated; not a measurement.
{"formula": "MoSe2", "space_group": "P6_3/mmc", "property": "a dopant's or impurity's charge states, levels and formation energy", "of": {"defect": "P on Se's site"}, "series": ["Guests on Se's site in MoSe2 (P6_3/mmc)", "P on Se's site in different crystals"], "results": {"r²SCAN+rVV10": {"method": {"name": "r²SCAN+rVV10 supercell at one k-point, searched from several starting structures in PBEsol, corrected for its size, and set against HSE06's band edges, with the energies of the states that are stable or nearly so from a larger supercell of 114 atoms at four k-points", "program": "VASP 6.6.1 for the supercells and the alignment of the band edges, and our DFT code for the host's permittivities, gap in HSE06 and competing phases, with our own scripts for the search, the relaxations and the size correction", "known_error": "As it's run here, 23 levels of single acceptors were 0.20 eV from measured ones on average, or 48% of their mean depth, and mostly too deep. It gave no value for 1 more, which may be the harder ones. The tests of the method as it's run here weren't blind: the calculation, and our rules for which values count, were refined after results on those cases had been seen, though nothing was fitted to them. With earlier builds and no larger supercell, a blind test missed our pass mark on 15 acceptors, whose depths were 0.20 eV from measured ones on average (75% of the mean depth), and mostly too large. Formation energies were checked only for 8 interstitial 3d metals in Si, and were 0.43 eV (16%) from measured ones on average, and mostly too low.", "formation_energies": "They are VASP's, all raised by 0.01 eV, which is our DFT code's difference from it on single points at a charge of −1, each with its own elements. That is because VASP's PAW files here are lighter."}, "values": {"host_band_gap_in_HSE06_eV": 1.39, "stable_charges": [0, -1], "transition_levels": [{"charges": "0/-1", "above_valence_band_eV": 0.07, "below_conduction_band_eV": 1.32, "kind": "probably a shallow acceptor"}], "formation_energy_with_fermi_level_at_valence_band_top_eV": {"0": 1.33, "-1": 1.4}, "formation_energy_with_fermi_level_in_mid_gap_eV": 0.7, "growth_for_these_energies": {"favours_the_defect": "most", "chemical_potentials_from_elements_at_0_K_eV": {"P": -0.28, "Se": -0.55}, "in_equilibrium_with": ["solid MoP₂ from the Materials Project"]}, "unpaired_electrons": {"0": 1, "-1": 0}}, "bader_charges": {"method": "Bader's partition of r²SCAN+rVV10's density in our DFT code, on VASP's structures and spins, in units of e. They are usually much smaller than formal charges.", "by_the_cell's_charge": {"0": {"guest": -0.53, "atom_that_it_replaces": -0.53, "nearest_neighbours": [{"element": "Mo", "count": 3, "mean_charge": 1.05, "in_the_perfect_crystal": 1.07}]}, "−1": {"guest": -0.58, "atom_that_it_replaces": -0.53, "nearest_neighbours": [{"element": "Mo", "count": 3, "mean_charge": 1.03, "in_the_perfect_crystal": 1.07}]}}}, "second_code": {"method": "Our DFT code repeated the stable states in r²SCAN+rVV10 as single points on VASP's structures and spins, with its own PAW files and its own energies of the elements. It then searched each for a lower electronic state, with the spin free and the atoms held. The structures, the band edges, any change in a larger supercell and any hydrogen-like estimate are taken from the first calculation, so those aren't checked.", "levels_above_valence_band": {"(0/−1)": {"VASP_eV": 0.07, "dft_eV": 0.07, "difference_as_percent_of_the_gap": 0.1}}, "formation_energy_from_the_elements_in_mid_gap": {"VASP_eV": 0.95, "dft_eV": 0.97, "difference_as_percent": 1.4}, "search_by_charge": {"0": "It found no state more than 0.05 eV lower.", "−1": "It found no state more than 0.05 eV lower."}}}, "HSE06": {"method": {"name": "HSE06 supercell at one k-point, with the atoms relaxed from where r²SCAN+rVV10 left them after a search in PBEsol, and corrected for its size, with r²SCAN+rVV10's changes of energy in a larger supercell of 114 atoms at four k-points", "program": "Our DFT code, after the semilocal runs in VASP 6.6.1, with our own scripts for the search, the relaxations and the size correction", "known_error": "As it's run here, 22 levels of single acceptors were 0.12 eV from measured ones on average, or 29% of their mean depth. It gave no value for 2 more, which may be the harder ones. The tests of the method as it's run here weren't blind: the calculation, and our rules for which values count, were refined after results on those cases had been seen, though nothing was fitted to them."}, "values": {"host_band_gap_eV": 1.41, "stable_charges": [0, -1], "transition_levels": [{"charges": "0/-1", "above_valence_band_eV": 0.2, "below_conduction_band_eV": 1.21, "doubt": "Its hole may be widely spread, which in so small a cell makes it too deep"}]}}, "DD-RSH-CAM": {"method": {"name": "DD-RSH-CAM supercell at one k-point, with the atoms relaxed from where r²SCAN+rVV10 left them after a search in PBEsol, and corrected for its size, with r²SCAN+rVV10's changes of energy in a larger supercell of 114 atoms at four k-points", "program": "Our DFT code, after the semilocal runs in VASP 6.6.1, with our own scripts for the search, the relaxations and the size correction", "known_error": "As it's run here, 20 levels of single acceptors were 0.53 eV from measured ones on average, or 122% of their mean depth, and mostly too deep. We count that as a miss. It gave no value for 4 more, which may be the harder ones. The tests of the method as it's run here weren't blind: the calculation, and our rules for which values count, were refined after results on those cases had been seen, though nothing was fitted to them."}, "values": {"host_band_gap_eV": 1.38, "stable_charges": [0, -1], "transition_levels": [{"charges": "0/-1", "above_valence_band_eV": 0.23, "below_conduction_band_eV": 1.15, "doubt": "Its hole may be widely spread, which in so small a cell makes it too deep"}]}}}, "agreement": "The functionals r²SCAN+rVV10, HSE06 and DD-RSH-CAM agree that this defect can turn negative (an acceptor level), and that it is stable at a charge of 0 and −1. A level counts here however deep it is, and needn't dope the crystal. The one level that can be compared is (0/−1): r²SCAN+rVV10, HSE06 and DD-RSH-CAM put it 5%, 14% and 17% of the way up their gaps, and differ by 12% of the gap. These results aren't independent: the hybrids start from r²SCAN+rVV10's structures and spins, or from each other's, and try no other charge, and r²SCAN+rVV10 takes HSE06's band edges.", "formation_energy_from_the_elements_in_mid_gap": {"about": "The guest comes from its element at 0 K, and any atom that it replaces returns to its own, so no compound limits their chemical potentials. The Fermi level is in the middle of HSE06's gap, and each method has its own lowest charge there. The elements have r²SCAN's structures and magnetic orders in each method, but for weak moments and moves worth under 0.05 eV, and any change that r²SCAN found in a larger supercell is added in each. Unless it's noted otherwise, the r²SCAN and rev-vdW-DF2 values are VASP's, shifted by our DFT code's difference from it on single points in r²SCAN. The HSE06 value comes from the same code and supercells as its levels, with no dispersion forces. The rev-vdW-DF2 value comes from single points in VASP on r²SCAN's structures and spins, at each charge within 0.5 eV of the lowest in r²SCAN. HSE06's and rev-vdW-DF2's formation energies haven't been checked against measurements.", "r²SCAN+rVV10": {"program": "VASP, shifted towards our DFT code", "charge": -1, "energy_eV": 0.97}, "HSE06": {"program": "our DFT code", "charge": -1, "energy_eV": 0.86, "by_charge_with_fermi_level_at_valence_band_top_eV": {"0": 1.36, "−1": 1.56}}, "rev-vdW-DF2": {"program": "VASP, shifted towards our DFT code", "charge": -1, "energy_eV": 0.88}, "agreement": {"on_the_sign": "they agree", "spread_eV": 0.11, "spread_as_percent_of_the_mean_size": 12}}, "explaining_quantities": {"about": "These are for the first supercell, and the charges that came out stable, except those whose energy is only an estimate. Each functional relaxes from the last one's structure, and stops once it's predicted to gain under 8 meV more (16 in r²SCAN, after its first step), so distances may be a few hundredths of an Å off its own minimum, or still the last one's. One k-point can split bonds that should be equal, by as much as 6% for a soft centre in a narrow gap, and so a splitting of that size doesn't show a real distortion. A guest's move off its site may be false too. Orbitals are Kohn–Sham ones at the supercell's one k-point, which misses the band edges, and count from that functional's own valence-band top with no correction for the cell's charge, so they aren't transition levels. The nearest atoms needn't all be bonded.", "host_band_edges_on_r²SCAN+rVV10's_structure_with_the_mean_potentials_aligned": {"r²SCAN+rVV10": {"valence_band_top_eV": 0.0, "conduction_band_bottom_eV": 0.98}, "HSE06": {"valence_band_top_eV": -0.24, "conduction_band_bottom_eV": 1.15}}, "host_static_permittivity_in_r²SCAN_principal_values": [6.8, 16.4, 16.4], "r²SCAN+rVV10": {"moments_and_shares": "within VASP's atomic spheres", "nearest_atoms_of_the_replaced_atom_Å": {"Mo": [2.52, 2.53, 2.53]}, "by_charge": {"0": {"no_atom_moved_in_this_functional": true, "nearest_atoms_Å": {"Mo": [2.39, 2.41, 2.42]}, "guest_off_its_site_Å": 0.1, "largest_move_of_a_host_atom_Å": 0.07, "the_cell's_moment_μB": 1, "moment_on_the_guest_μB": 0.1, "highest_filled_orbital": {"eV": -0.12, "percent_on_the_guest": 5}, "lowest_empty_orbital": {"eV": 0.1, "percent_on_the_guest": 10}}, "-1": {"no_atom_moved_in_this_functional": true, "nearest_atoms_Å": {"Mo": [2.44, 2.45, 2.45]}, "guest_off_its_site_Å": 0.08, "largest_move_of_a_host_atom_Å": 0.03, "the_cell's_moment_μB": 0, "highest_filled_orbital": {"eV": 0.09, "percent_on_the_guest": 8}, "lowest_empty_orbital": {"eV": 1.31, "percent_on_the_guest": 0}}}}, "HSE06": {"moments_and_shares": "Hirshfeld's and Voronoi's, in our DFT code", "nearest_atoms_of_the_replaced_atom_Å": {"Mo": [2.51, 2.51, 2.52]}, "by_charge": {"0": {"no_atom_moved_in_this_functional": true, "nearest_atoms_Å": {"Mo": [2.38, 2.4, 2.4]}, "guest_off_its_site_Å": 0.1, "largest_move_of_a_host_atom_Å": 0.07, "the_cell's_moment_μB": 1, "moment_on_the_guest_μB": 0.21, "highest_filled_orbital": {"eV": -0.17, "percent_on_the_guest": 7}, "lowest_empty_orbital": {"eV": 0.39, "percent_on_the_guest": 18}}, "-1": {"no_atom_moved_in_this_functional": true, "nearest_atoms_Å": {"Mo": [2.42, 2.43, 2.44]}, "guest_off_its_site_Å": 0.08, "largest_move_of_a_host_atom_Å": 0.03, "the_cell's_moment_μB": 0, "highest_filled_orbital": {"eV": 0.09, "percent_on_the_guest": 13}, "lowest_empty_orbital": {"eV": 1.71, "percent_on_the_guest": 0}}}}, "DD-RSH-CAM": {"moments_and_shares": "Hirshfeld's and Voronoi's, in our DFT code", "nearest_atoms_of_the_replaced_atom_Å": {"Mo": [2.51, 2.52, 2.52]}, "by_charge": {"0": {"no_atom_moved_in_this_functional": true, "nearest_atoms_Å": {"Mo": [2.38, 2.4, 2.4]}, "guest_off_its_site_Å": 0.1, "largest_move_of_a_host_atom_Å": 0.07, "the_cell's_moment_μB": 1, "moment_on_the_guest_μB": 0.19, "highest_filled_orbital": {"eV": -0.14, "percent_on_the_guest": 8}, "lowest_empty_orbital": {"eV": 0.43, "percent_on_the_guest": 17}}, "-1": {"no_atom_moved_in_this_functional": true, "nearest_atoms_Å": {"Mo": [2.43, 2.43, 2.44]}, "guest_off_its_site_Å": 0.08, "largest_move_of_a_host_atom_Å": 0.03, "the_cell's_moment_μB": 0, "highest_filled_orbital": {"eV": 0.1, "percent_on_the_guest": 13}, "lowest_empty_orbital": {"eV": 1.7, "percent_on_the_guest": 0}}}}}, "structure": {"host": {"relaxed_in": "r²SCAN+rVV10", "relaxed_by": "our DFT code", "cell": {"a": 3.305, "c": 13.093}, "sites": [["Mo", "2c", "1/3", "2/3", 0.25], ["Se", "4f", "1/3", "2/3", 0.6234]], "starting_structure": "a calculated one from the Materials Project"}, "defect_in_r²SCAN+rVV10": {"supercell_vectors_Å": [[9.916, 0.0, 0.0], [4.958, 8.588, 0.0], [0.0, 0.0, 13.093]], "the_16_nearest_atoms_from_the_guest_by_charge_Å": {"0": [["Mo", -1.62, -0.94, 1.49], ["Mo", 1.64, -0.94, 1.5], ["Mo", 0.01, 1.89, 1.5], ["Se", 0.0, 0.0, 3.18], ["Se", 3.29, 0.0, -0.16], ["Se", 1.65, 2.85, -0.16], ["Se", -3.29, 0.0, -0.16], ["Se", -1.65, 2.85, -0.15], ["Se", 1.65, -2.85, -0.15], ["Se", -1.65, -2.85, -0.16], ["Se", -1.63, -0.94, -3.33], ["Se", 1.66, -0.94, -3.33], ["Se", 0.02, 1.91, -3.33], ["Mo", 0.0, -3.82, 1.49], ["Mo", -3.31, 1.92, 1.49], ["Mo", 3.32, 1.92, 1.49]], "-1": [["Mo", -1.62, -0.93, 1.57], ["Mo", 1.63, -0.93, 1.57], ["Mo", 0.01, 1.88, 1.57], ["Se", 0.0, 0.0, 3.25], ["Se", -1.64, -2.84, -0.1], ["Se", 1.64, -2.84, -0.09], ["Se", -1.64, 2.84, -0.09], ["Se", 3.29, 0.0, -0.1], ["Se", -3.28, 0.0, -0.1], ["Se", 1.64, 2.85, -0.09], ["Se", -1.65, -0.95, -3.3], ["Se", 0.0, 1.91, -3.31], ["Se", 1.65, -0.95, -3.31], ["Mo", 0.0, -3.82, 1.56], ["Mo", -3.31, 1.92, 1.56], ["Mo", 3.32, 1.92, 1.56]]}}}, "notes": {"on all the methods": ["Charges from +1 to −1 were calculated, in a supercell of 54 atoms whose images lie 9.9 Å apart. There, at one mean-value k-point, away from Γ, VASP relaxed 21 defect structures with PBEsol, and then, with r²SCAN+rVV10, the best at each charge that the defect held. A relaxation stops, often at its first step in the second functional, once it is predicted to gain under 4 meV more in the first or 8 meV in the second (16 after its first step), and that gain is counted. One that runs out of steps may have up to 50 meV left. The size correction (after Kumagai and Oba) uses a static permittivity of 6.8 to 16.4 by axis. That correction takes the crystal as uniform, and served for the search's comparisons of sites, structures and spins in PBEsol and r²SCAN+rVV10, and for relaxation energies. For the formation energies and levels it was then replaced, in each functional and supercell, by a like correction for a Gaussian charge in a stack of dielectric slabs, one for each layer, with 0.6 Å of vacuum between them and the same overall permittivities. That includes a dipole across the nearest gap between layers, whose size was matched to the far atoms' potentials. None of the tests against measurements used the slabs. Of the structures in PBEsol, 12 began from random distortions, at charges of +1, 0 and −1. Where PBEsol left other forms near the best there, the lowest few were relaxed in r²SCAN+rVV10 too. That stage found no clearly lower state that is counted.", "Each layer's mean position in its plane was held, since in a supercell one defect can make whole layers slide, as it couldn't in a large crystal.", "Only the nearest neighbours are listed, so longer bonds may be left out.", "Every value leaves out spin–orbit coupling, which in r²SCAN+rVV10 hardly changes the host's gap.", "The host was relaxed with its symmetry kept. On a coarser k-mesh that both codes took, VASP's gap with the supercell's PAW files differs from our DFT code's in HSE06 by −0.001 eV (−0.1%), and in DD-RSH-CAM by +0.014 eV (+1.0%).", "DD-RSH-CAM's share of exact exchange comes from the electronic permittivity in r²SCAN, and wasn't made self-consistent. Fitted to the screening in the random-phase approximation on r²SCAN's bands, its inverse range is 1.35 Å⁻¹.", "The search can still miss a lower structure. In 91 settled defects of a random sample, twelve further random starting structures at each charge that they held lowered the least energy at some Fermi level by over 0.1 eV in 11, in r²SCAN's first supercell. The median of those falls was 0.4 eV (17% of the gap), and the largest 1.9 eV. Counting unstable charges too, 27 of 424 states fell by over 0.1 eV. This record's values include no such further random structures.", "To scale any error here, 0.1 eV is 7.2% of this crystal's gap in HSE06. The tests and other runs of ours that the methods' notes cite mostly used earlier builds of the programs."], "on r²SCAN+rVV10": ["Aligned by the mean electrostatic potential, HSE06's valence-band top lies 0.24 eV below r²SCAN+rVV10's, and its conduction-band bottom 0.18 eV above r²SCAN+rVV10's, whose gap is 0.98 eV with the supercell's settings. Unless it is said below, a deep level stays put while those edges move, so its depth changes by that edge's shift.", "With r²SCAN+rVV10, VASP also relaxed the states that are stable or nearly so in a larger supercell, of 114 atoms whose images lie 14.4 Å apart, and corrected them likewise. That changed their energies by +0.01 eV at +1, +0.03 eV at 0 and +0.01 eV at −1. In that cell they and the perfect crystal were last relaxed with four k-points in place of one, which by itself changed their energies by up to 0.01 eV, except that a state with a trapped or a widely spread carrier kept one, and takes that change from a state without it. The results include those changes, while the structures are the first cell's. Any other charge takes the change of the nearest one that was repeated. Counting from the valence-band top, the first cell alone gave (0/−1) at 0.09 eV.", "At a charge of 0 the hole has a wide orbital made of the band's own states, so that hole's energy is counted from the valence-band top, and moves with it from r²SCAN to HSE06.", "At a charge of −1, it has 3 Mo at 2.45 Å, where Se had 3 Mo at 2.53 Å. At a charge of 0, with one unpaired electron and 62% of the atoms' spin on one P and six Mo, it has 3 Mo at 2.41 Å, where Se had 3 Mo at 2.53 Å.", "These further numbers aren't settled. At a charge of 0 the search for a trapped hole found one that is bound by 0.10 eV, but only 14% of it lies on its leading atom. The distortion that traps the hole costs 0.19 eV, so that its light would peak at 1.10 eV.", "With the Fermi level at the valence-band top, the formation energy is 1.51 eV at a charge of +1. By these runs that charge is never stable, and in a larger cell the defect may not keep it.", "The level (0/−1) is probably shallow, since nearly all of its depth is the correction for the cell's size.", "The chemical potentials rest on energies at 0 K in r²SCAN+rVV10, by our DFT code, of the elements, the host and any competing phases, each relaxed within its symmetry and searched for lower magnetic states in small cells. Those phases were picked from lists of known and predicted crystals by earlier calculations and learned potentials' estimates, so one may have been missed. Unmeasured cells that seem to be only the host with a little of the guest weren't counted.", "The formation energy depends only on the difference between the two chemical potentials, and other pairs may give the same."], "on HSE06": ["Our DFT code then relaxed the perfect cell and three of the defect's structures in HSE06, on the same lattice but without dispersion forces. The perfect cell's atoms moved by up to 0.02 Å, which gained 0.16 eV, and the defect's structures were given the same moves beforehand. The valence-band top and the gap of 1.41 eV are HSE06's by our DFT code for the crystal's own cell, whose atoms were relaxed likewise, but on a k-mesh and with its symmetry kept. That widened the gap by 0.02 eV.", "A carrier is widely spread in the hybrid. In so small a cell such a hole's exchange with itself and the size correction tend to make its level too deep, and it may really be shallow.", "At each structure's end our DFT code searched for a lower electronic state, with the net spin free. The atoms were held in that search, so it can miss a state that is lower only once they have moved. For the states that count it found none more than 0.03 eV lower.", "With r²SCAN+rVV10, VASP also relaxed the states that are stable or nearly so in a larger supercell, of 114 atoms whose images lie 14.4 Å apart, and corrected them likewise. That changed their energies by +0.01 eV at +1, +0.03 eV at 0 and +0.01 eV at −1. In that cell they and the perfect crystal were last relaxed with four k-points in place of one, which by itself changed their energies by up to 0.01 eV, except that a state with a trapped or a widely spread carrier kept one, and takes that change from a state without it. HSE06 wasn't run in that cell, and its energies at those charges are given the same changes. Any other charge takes the change of the nearest one that was repeated.", "As the Fermi level rises through the gap, the defect's charge goes from 0 to −1. (0/−1) lies 0.20 eV above the valence-band top and 1.21 eV below the conduction-band bottom. No positive state was found to be stable in the gap (though the crossing (+1/0) lies only 0.08 eV inside the valence band).", "Counting from the valence-band top, the study from r²SCAN+rVV10's energies, in HSE06's gap of 1.39 eV on r²SCAN's structure, has (0/−1) at 0.07 eV.", "At a charge of −1, it has 3 Mo at 2.43 Å, where Se had 3 Mo at 2.51 Å. At a charge of 0, with one unpaired electron and 56% of the atoms' spin on one P and four Mo, it has 3 Mo at 2.40 Å, where Se had 3 Mo at 2.51 Å.", "The defect's own relaxation in HSE06 gained 0.00 eV at +1, 0.00 eV at 0 and 0.00 eV at −1. At a charge of 0 a carrier has a wide orbital, which in so small a cell gains up to 0.12 eV too much by exchange with itself, so it may be bound that much less.", "The following capture's numbers are only for information, and aren't settled, since a carrier has a wide orbital, which so small a cell confines. At a charge of 0 the defect can capture an electron from the conduction-band bottom, which frees 1.21 eV. The atoms then move, by 1.7 amu^½ Å in mass-weighted distance, and give 0.05 eV to phonons, so the emission peaks at 1.16 eV. They relax too little within the cell for the phonons' energy to be told from noise, but by a classical estimate the band is 0.12 eV wide at half its height at 300 K. As it came, that energy is 41 meV, for a Huang–Rhys factor of 1.3, which is only for information. The two states' parabolas cross 6.4 eV up, which is the classical barrier to capture without light. Any error in HSE06's gap passes into these energies."], "on DD-RSH-CAM": ["Our DFT code then relaxed the perfect cell and three of the defect's structures in DD-RSH-CAM, on the same lattice but without dispersion forces. The perfect cell's atoms moved by up to 0.02 Å, which gained 0.14 eV, and the defect's structures were given the same moves beforehand. The valence-band top and the gap of 1.38 eV are DD-RSH-CAM's by our DFT code for the crystal's own cell, whose atoms were relaxed likewise, but on a k-mesh and with its symmetry kept. That widened the gap by 0.02 eV. DD-RSH-CAM's share of exact exchange falls from 100% at short range to 8% at long range, which is the inverse of the crystal's electronic permittivity, and is half way between at 0.4 Å. Where a band edge is made of d levels whose shell isn't full, DD-RSH-CAM's gap can be far too wide: by 1 to 3 eV in the monoxides from MnO to NiO (Liu et al., 2020, J. Phys.: Condens. Matter 32, 015502). In our tests it is 0.7 eV too wide in TiO₂, whose shell is empty, and in LiCoO₂, whose cobalt has no moment, it is 6.5 eV where HSE06 gives 4.2.", "A carrier is widely spread in the hybrid. In so small a cell such a hole's exchange with itself and the size correction tend to make its level too deep, and it may really be shallow.", "At each structure's end our DFT code searched for a lower electronic state, with the net spin free. The atoms were held in that search, so it can miss a state that is lower only once they have moved. For the states that count it found none more than 0.03 eV lower.", "With r²SCAN+rVV10, VASP also relaxed the states that are stable or nearly so in a larger supercell, of 114 atoms whose images lie 14.4 Å apart, and corrected them likewise. That changed their energies by +0.01 eV at +1, +0.03 eV at 0 and +0.01 eV at −1. In that cell they and the perfect crystal were last relaxed with four k-points in place of one, which by itself changed their energies by up to 0.01 eV, except that a state with a trapped or a widely spread carrier kept one, and takes that change from a state without it. DD-RSH-CAM wasn't run in that cell, and its energies at those charges are given the same changes. Any other charge takes the change of the nearest one that was repeated.", "As the Fermi level rises through the gap, the defect's charge goes from 0 to −1. (0/−1) lies 0.23 eV above the valence-band top and 1.15 eV below the conduction-band bottom. No positive state was found to be stable in the gap (though the crossing (+1/0) lies only 0.03 eV inside the valence band).", "Counting from the valence-band top, the study from r²SCAN+rVV10's energies, in HSE06's gap of 1.4 eV, has (0/−1) at 0.07 eV. That puts (0/−1) 1.32 eV below HSE06's conduction-band bottom.", "At a charge of −1, it has 3 Mo at 2.43 Å, where Se had 3 Mo at 2.51 Å. At a charge of 0, with one unpaired electron and 63% of the atoms' spin on one P and five Mo, it has 3 Mo at 2.40 Å, where Se had 3 Mo at 2.51 Å.", "The defect's own relaxation in DD-RSH-CAM gained 0.00 eV at +1, 0.00 eV at 0 and 0.00 eV at −1. At a charge of 0 a carrier has a wide orbital, which in so small a cell gains up to 0.14 eV too much by exchange with itself, so it may be bound that much less.", "The following capture's numbers are only for information, and aren't settled, since a carrier has a wide orbital, which so small a cell confines. At a charge of 0 the defect can capture an electron from the conduction-band bottom, which frees 1.15 eV. The atoms then move, by 1.7 amu^½ Å in mass-weighted distance, and give 0.05 eV to phonons, so the emission peaks at 1.10 eV. They relax too little within the cell for the phonons' energy to be told from noise, but by a classical estimate the band is 0.12 eV wide at half its height at 300 K. As it came, that energy is 41 meV, for a Huang–Rhys factor of 1.3, which is only for information. The two states' parabolas cross 5.9 eV up, which is the classical barrier to capture without light. Any error in DD-RSH-CAM's gap passes into these energies."]}, "run_times": ["HSE06 single point, with a search for lower states, in our DFT code, 2 runs (54 atoms): 187 to 351 s each on 8 vCPUs (AMD EPYC).", "HSE06 relaxation, with a search for lower states, in our DFT code, 4 runs (54 atoms): 194 to 1,278 s each on 8 vCPUs (AMD EPYC, Intel Xeon).", "HSE06 band edges of the host in our DFT code (6 atoms): 7 s on 16 vCPUs (AMD EPYC).", "HSE06 relaxation of the host's own cell in our DFT code (6 atoms): 10 s on 8 vCPUs (AMD EPYC).", "HSE06 band edges of the host in our DFT code (6 atoms): 25 s on 8 vCPUs (Intel Xeon).", "DD-RSH-CAM single point, with a search for lower states, in our DFT code, 2 runs (54 atoms): 162 to 367 s each on 8 vCPUs (AMD EPYC, Intel Xeon).", "DD-RSH-CAM relaxation, with a search for lower states, in our DFT code, 4 runs (54 atoms): 278 to 2,877 s each on 8 vCPUs (AMD EPYC, Intel Xeon).", "DD-RSH-CAM band edges of the host in our DFT code (6 atoms): 7 s on 16 vCPUs (AMD EPYC).", "DD-RSH-CAM relaxation of the host's own cell in our DFT code (6 atoms): 13 s on 8 vCPUs (AMD EPYC).", "DD-RSH-CAM band edges of the host in our DFT code (6 atoms): 30 s on 8 vCPUs (Intel Xeon).", "HSE06 single point of a reference in our DFT code, 2 runs (3 to 4 atoms): 9 to 17 s each on 8 vCPUs (AMD EPYC).", "r²SCAN+rVV10 single point, with a search for lower states, in our DFT code, 3 runs (54 atoms): 115 to 367 s each on 8 vCPUs (AMD EPYC, Intel Xeon).", "r²SCAN+rVV10 single point of a reference in our DFT code, 2 runs (3 to 4 atoms): 3 to 10 s each on 8 vCPUs (AMD EPYC, Intel Xeon)."]}